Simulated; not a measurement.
{"formula": "SrPdCuGa2", "space_group": "I-4m2", "property": "Bader charges", "method": {"name": "r²SCAN, with Bader's analysis of the density", "program": "our DFT code", "known_error": "In our tests on over 100 crystals, our DFT code's and VASP's mean charges of an element differed by 0.01 e in the median, and by about 0.3 e at most, in perchlorates, where our DFT code's match a calculation with all the electrons."}, "notes": ["A Bader charge is not an oxidation state: in a salt it's usually smaller, and in an alloy it also counts how the atoms share the space.", "Our own script averages the atoms' charges, and gives any maximum of the density on a bond between two like atoms of a non-metal or metalloid to those atoms.", "Electrons between the atoms, as in an electride, count as an atom's unless the density has a maximum there."], "structure": {"cell": {"a": 4.45, "c": 9.943}, "sites": [["Sr", "2a", 0, 0, 0], ["Pd", "2c", 0, 0.5, 0.25], ["Cu", "2d", 0, 0.5, 0.75], ["Ga", "4e", 0, 0, 0.364]], "relaxed_in": "r²SCAN", "starting_structure": "a calculated one from the Alexandria database"}, "values": {"mean_charges_e": {"Sr": 1.41, "Pd": -0.84, "Cu": -0.37, "Ga": -0.1}, "mean_basin_volumes_Å3": {"Sr": 18.7, "Pd": 22.7, "Cu": 17.8, "Ga": 19.6}}, "ground_state": {"method": "r²SCAN", "program": "our DFT code", "energy_above_hull_meV_per_atom": 46, "magnetic_order": "none"}, "run_times": {"this_property": ["Our DFT code, r²SCAN single point with Bader charges (5 atoms, 864 k-points): 33 s on 4 vCPUs (Intel Xeon)."]}}